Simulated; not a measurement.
{"material": "amorphous SiO₂/largely crystalline HfO₂ with an oxide layer of 75% Al and 25% Ag", "family": "dipole layers between amorphous silica and largely crystalline hafnia", "design": {"dopant": "Al", "codopant": "Ag", "share": 25}, "added_cations_1e14_per_cm2": {"Ag": 1.81, "Al": 5.44}, "method": "Learned potentials made this structure. NEP89 quenched the two films, and PET-MAD relaxed them, and then, with every mass set to 25 u, melted the middle of the stack at 5000 K, held it at 3200 K for 4.5 ps, cooled it to 1400 K in 9 ps and then to 100 K, and relaxed it. r²SCAN at 500 eV (PAW, Γ point, dipole correction) then relaxed it for up to 12 steps, towards 0.12 eV/Å. Atoms tagged 0 stayed where the potentials put them, and those tagged 2 moved as one body. The undoped stacks' and crystalline oxides' values were calculated beforehand in the DFT code, with the same PAW files. A threshold shift is the vacuum step of a blank, which is the same stack with a layer of HfO₂, less this stack's.", "check_against_measurements": "This method missed its check: for six elements, differences between mean shifts were 0.32 V off, where 0.25 was allowed and predicting no change gives 0.44. That supports a large change's direction, and not its size. The other quantities are unchecked. No measured shift was compared for Ag. Measured with Al alone, in other stacks: +40 mV for each 10¹⁴/cm² (Suarez-Segovia et al., IEEE Electron Device Letters), and +0.12 V for 0.56 nm of its oxide (Zheng et al., IEEE Transactions on Electron Devices, 2022).", "limits": "There is no silicon channel, gate metal or fixed charge, and the layer was put at the interface by hand. The potentials have no explicit long-range electrostatics. PET-MAD's energies favour large dipoles more than r²SCAN's do, so it probably exaggerates differences between layers. The slab's free faces can set its gap. The melt's height is fixed by an assumed volume for each oxide, which the added thickness mostly repeats.", "note": "This is one small glass. Its step scatters from glass to glass by 0.6 to 1.2 V, depending on the layer, so only the mean of many is a prediction. A state's shares are as the DFT code divides it among the atoms, and another division would give other shares.", "zero_of_the_shifts": "The blank only adds HfO₂ to HfO₂, which should shift nothing, yet its vacuum step lies 0.26 ± 0.05 V from that of the stack with no layer, for an unknown cause. So the zero of these shifts is unsure by about that much, and those from the blank were mostly more negative than the measured ones.", "threshold_shift_of_all_cells_V": {"mean": -0.353, "standard_error": 0.078, "cells": 125, "mean_from_the_stack_with_no_layer": -0.095}, "r2SCAN": {"vacuum_step_hafnia_less_silica_eV": -0.998, "slab_gap_eV": 3.148, "highest_filled_state_shares": {"O": 0.42, "Si": 0.0, "Hf": 0.03, "Ag": 0.54, "Al": 0.01}, "lowest_empty_state_shares": {"O": 0.45, "Si": 0.02, "Hf": 0.46, "Ag": 0.05, "Al": 0.01}, "threshold_shift_V": -0.057, "largest_force_left_eV_per_angstrom": 0.256, "dopants": {"Ag": {"effective_coordination_number": 3.63, "oxygen_bond_angstrom": 2.333, "share_of_its_oxygens_on_Si": 0.43, "share_of_its_oxygens_on_Hf": 0.57}, "Al": {"effective_coordination_number": 4.07, "oxygen_bond_angstrom": 1.788, "share_of_its_oxygens_on_Si": 0.32, "share_of_its_oxygens_on_Hf": 0.68}}, "Si_O_Si_bridges": 44, "oxygens_on_one_Si": 8, "O_O_bonds": 0}, "structure_from_the_learned_potentials": {"cell_angstrom": [10.5, 10.5, 29.0], "elements": "O Si O O O Si Si Si Si O O Si O O Si O O Si O O O Si O O O O O Si Si Si O O O O O Si O Si O Si O O O Si Si O O O Si Si O O Si O Si O O O O O O Si O O Si O O O O O O Si Hf O O Hf O Hf O Hf O O Hf O Hf O O O O O Hf Hf Hf O O Hf O O O Hf O Hf O Hf O O O O Hf Hf Hf Hf O Hf O O O Hf O O O O O Hf O Hf O O O O Hf O O O O Hf O O O O O Hf O O O O Ag O O Al O O O Al Al O O Al Ag O Al Al", "tags": "000101101000011110101101111000110100010111000001100111101000011001010111222211211122221111112221221122221111221112222112212122111112211121222211111111111111111111", "positions_angstrom": [[9.705, 2.914, 5.511], [5.353, 4.503, 6.922], [2.316, 9.972, 6.036], [6.007, 3.542, 10.815], [0.91, 6.389, 7.852], [6.722, 6.495, 14.573], [4.903, 10.288, 11.921], [0.956, 6.766, 6.252], [0.519, 6.843, 11.33], [6.154, 0.969, 8.117], [7.594, 1.298, 5.949], [10.492, 2.656, 8.661], [0.578, 3.699, 7.566], [7.643, 8.432, 10.845], [4.631, 2.694, 11.08], [1.548, 7.278, 10.168], [1.959, 9.892, 10.444], [9.18, 1.547, 6.288], [5.25, 10.11, 10.34], [6.654, 5.392, 6.542], [10.255, 3.52, 15.011], [1.931, 9.43, 12.006], [1.204, 1.643, 9.039], [1.308, 2.769, 11.596], [7.148, 7.327, 13.235], [4.737, 1.441, 12.166], [8.052, 1.773, 14.811], [7.882, 5.614, 7.548], [3.874, 9.891, 6.572], [2.011, 6.292, 9.037], [7.409, 7.36, 15.864], [6.725, 6.082, 10.384], [5.508, 2.968, 6.405], [1.105, 5.41, 11.944], [10.183, 0.298, 5.938], [0.75, 9.684, 6.501], [4.953, 0.424, 5.87], [7.982, 7.093, 9.99], [9.308, 1.839, 7.886], [1.991, 4.215, 11.208], [10.22, 0.582, 10.64], [3.538, 3.806, 11.613], [0.666, 5.363, 5.429], [6.073, 1.426, 6.552], [3.725, 6.947, 6.735], [9.153, 5.271, 6.703], [5.13, 4.514, 8.543], [2.104, 4.78, 9.676], [9.512, 2.209, 14.405], [10.303, 4.247, 6.244], [4.221, 5.457, 6.277], [9.85, 3.119, 10.097], [0.879, 0.122, 9.5], [8.772, 9.5, 13.047], [6.338, 4.653, 9.676], [3.804, 10.355, 8.136], [9.576, 2.154, 12.747], [2.442, 7.147, 5.799], [4.506, 8.368, 6.497], [0.769, 9.697, 8.134], [0.193, 8.203, 6.035], [7.488, 8.745, 12.477], [6.164, 9.694, 12.711], [7.91, 7.113, 8.198], [4.909, 0.551, 9.086], [0.959, 8.087, 12.311], [7.689, 4.542, 8.769], [4.259, 1.93, 9.7], [3.37, 6.848, 8.331], [3.542, 9.479, 12.369], [9.507, 6.704, 10.661], [10.307, 2.096, 11.319], [0.909, 6.552, 23.132], [0.901, 2.55, 21.564], [0.909, 5.076, 21.748], [4.407, 1.298, 23.145], [5.71, 6.529, 19.488], [1.029, 4.521, 16.18], [2.659, 5.402, 23.564], [0.964, 9.991, 19.198], [10.328, 1.161, 18.8], [6.165, 4.04, 19.936], [6.157, 3.962, 22.038], [6.159, 0.15, 23.571], [0.906, 1.295, 23.144], [7.905, 10.329, 21.75], [5.093, 8.125, 17.256], [2.559, 4.151, 19.985], [2.91, 1.073, 15.604], [7.573, 5.164, 14.937], [3.887, 2.708, 16.493], [4.403, 1.219, 19.676], [7.908, 6.551, 23.135], [4.404, 7.799, 21.557], [0.907, 10.33, 21.743], [7.815, 3.103, 19.223], [2.656, 2.592, 23.519], [7.902, 2.552, 21.559], [2.66, 9.093, 19.996], [0.838, 7.792, 16.503], [6.16, 7.841, 23.512], [7.906, 1.3, 23.143], [4.408, 10.326, 21.756], [2.657, 3.96, 22.043], [9.663, 6.266, 20.072], [6.214, 9.18, 19.988], [6.666, 1.321, 19.546], [8.018, 2.432, 17.463], [6.157, 9.213, 22.04], [9.656, 9.216, 22.029], [4.428, 8.23, 19.224], [0.96, 2.752, 19.219], [0.891, 4.773, 18.179], [4.408, 6.546, 23.14], [2.651, 7.844, 23.51], [9.65, 2.596, 23.521], [7.903, 7.801, 21.55], [1.073, 6.193, 19.644], [9.665, 3.553, 19.931], [9.658, 5.407, 23.562], [4.406, 5.075, 21.749], [4.256, 2.755, 18.47], [9.658, 7.847, 23.5], [4.398, 4.921, 19.158], [4.404, 2.548, 21.559], [2.656, 9.212, 22.035], [2.304, 1.204, 19.607], [1.257, 9.925, 17.156], [0.752, 7.842, 18.52], [7.949, 5.23, 18.057], [7.795, 6.595, 19.573], [9.658, 0.152, 23.56], [6.158, 5.4, 23.563], [9.575, 9.506, 19.947], [2.912, 4.142, 15.275], [7.777, 10.156, 19.188], [2.653, 0.15, 23.563], [5.543, 1.957, 15.98], [7.907, 5.079, 21.747], [0.91, 7.801, 21.546], [6.154, 2.593, 23.514], [9.655, 3.964, 22.044], [4.397, 10.238, 18.516], [10.104, 6.117, 16.264], [2.263, 6.479, 15.992], [3.143, 6.573, 19.181], [2.591, 1.882, 13.506], [1.168, 10.461, 12.962], [1.479, 2.584, 17.079], [1.261, 0.956, 16.26], [0.075, 8.671, 15.018], [4.432, 4.855, 17.155], [5.12, 6.329, 14.712], [6.775, 8.534, 16.988], [8.36, 5.762, 16.406], [7.885, 8.146, 18.34], [7.261, 10.271, 17.09], [10.246, 9.89, 13.875], [4.034, 9.757, 16.198], [10.457, 0.924, 14.985], [7.185, 1.465, 16.284], [3.853, 5.693, 15.714]]}, "structure_after_r2SCAN": {"cell_angstrom": [10.5, 10.5, 29.0], "elements": "O Si O O O Si Si Si Si O O Si O O Si O O Si O O O Si O O O O O Si Si Si O O O O O Si O Si O Si O O O Si Si O O O Si Si O O Si O Si O O O O O O Si O O Si O O O O O O Si Hf O O Hf O Hf O Hf O O Hf O Hf O O O O O Hf Hf Hf O O Hf O O O Hf O Hf O Hf O O O O Hf Hf Hf Hf O Hf O O O Hf O O O O O Hf O Hf O O O O Hf O O O O Hf O O O O O Hf O O O O Ag O O Al O O O Al Al O O Al Ag O Al Al", "tags": "000101101000011110101101111000110100010111000001100111101000011001010111222211211122221111112221221122221111221112222112212122111112211121222211111111111111111111", "positions_angstrom": [[9.705, 2.914, 5.511], [5.353, 4.503, 6.922], [2.316, 9.972, 6.036], [5.984, 3.561, 10.822], [0.91, 6.389, 7.852], [6.487, 6.63, 14.322], [4.791, 10.318, 11.923], [0.956, 6.766, 6.252], [0.481, 6.846, 11.324], [6.154, 0.969, 8.117], [7.594, 1.298, 5.949], [10.492, 2.656, 8.661], [0.578, 3.699, 7.566], [7.572, 8.515, 10.698], [4.602, 2.713, 11.065], [1.52, 7.272, 10.164], [1.856, 9.886, 10.485], [9.18, 1.547, 6.288], [5.156, 10.101, 10.349], [6.654, 5.392, 6.542], [9.988, 3.793, 14.809], [1.815, 9.443, 12.053], [1.204, 1.643, 9.039], [1.257, 2.77, 11.554], [7.105, 7.393, 13.02], [4.661, 1.467, 12.152], [7.823, 2.006, 14.597], [7.882, 5.614, 7.548], [3.874, 9.891, 6.572], [2.011, 6.292, 9.037], [7.111, 7.506, 15.627], [6.706, 6.102, 10.359], [5.508, 2.968, 6.405], [1.048, 5.398, 11.918], [10.183, 0.298, 5.938], [0.75, 9.684, 6.501], [4.953, 0.424, 5.87], [7.953, 7.125, 9.958], [9.308, 1.839, 7.886], [1.952, 4.219, 11.192], [10.141, 0.63, 10.575], [3.499, 3.816, 11.581], [0.666, 5.363, 5.429], [6.073, 1.426, 6.552], [3.725, 6.947, 6.735], [9.153, 5.271, 6.703], [5.13, 4.514, 8.543], [2.081, 4.778, 9.662], [9.306, 2.432, 14.271], [10.303, 4.247, 6.244], [4.221, 5.457, 6.277], [9.833, 3.182, 10.048], [0.835, 0.129, 9.497], [8.649, 9.691, 12.818], [6.334, 4.662, 9.677], [3.804, 10.355, 8.136], [9.44, 2.26, 12.626], [2.442, 7.147, 5.799], [4.506, 8.368, 6.497], [0.769, 9.697, 8.134], [0.193, 8.203, 6.035], [7.402, 8.842, 12.324], [6.056, 9.716, 12.687], [7.91, 7.113, 8.198], [4.909, 0.551, 9.086], [0.94, 8.048, 12.343], [7.689, 4.542, 8.769], [4.265, 1.944, 9.676], [3.37, 6.848, 8.331], [3.426, 9.545, 12.41], [9.463, 6.752, 10.664], [10.24, 2.14, 11.258], [0.595, 6.843, 22.823], [0.587, 2.841, 21.255], [0.595, 5.366, 21.439], [4.093, 1.589, 22.835], [5.399, 6.789, 19.196], [0.796, 4.854, 15.891], [2.345, 5.692, 23.255], [0.717, 10.256, 18.853], [10.44, 1.433, 17.911], [5.825, 4.31, 19.644], [5.842, 4.252, 21.729], [5.845, 0.441, 23.261], [0.591, 1.586, 22.835], [7.591, 10.62, 21.441], [4.802, 8.361, 16.969], [2.277, 4.391, 19.678], [2.6, 1.364, 15.543], [7.279, 5.285, 14.752], [3.624, 3.052, 16.169], [4.097, 1.538, 19.387], [7.594, 6.842, 22.826], [4.09, 8.09, 21.247], [0.593, 10.621, 21.433], [7.489, 3.403, 18.931], [2.342, 2.883, 23.209], [7.588, 2.842, 21.249], [2.338, 9.342, 19.69], [0.546, 8.073, 16.285], [5.846, 8.132, 23.203], [7.592, 1.591, 22.833], [4.094, 10.617, 21.446], [2.343, 4.251, 21.733], [9.314, 6.455, 19.825], [5.929, 9.406, 19.684], [6.298, 1.593, 19.304], [7.768, 2.449, 17.309], [5.843, 9.504, 21.731], [9.342, 9.507, 21.719], [4.118, 8.499, 18.925], [0.744, 3.102, 18.877], [0.582, 5.124, 17.933], [4.094, 6.837, 22.83], [2.337, 8.135, 23.2], [9.336, 2.887, 23.211], [7.589, 8.092, 21.24], [0.732, 6.521, 19.39], [9.387, 3.663, 19.573], [9.344, 5.697, 23.253], [4.092, 5.366, 21.44], [3.973, 3.052, 18.146], [9.344, 8.137, 23.19], [4.085, 5.202, 18.829], [4.09, 2.838, 21.25], [2.342, 9.503, 21.725], [2.005, 1.494, 19.374], [1.204, 10.025, 16.853], [0.322, 8.141, 18.286], [7.632, 5.416, 17.822], [7.463, 6.888, 19.296], [9.344, 0.443, 23.251], [5.843, 5.691, 23.254], [9.265, 10.068, 19.578], [2.668, 4.474, 14.909], [7.391, 10.465, 18.833], [2.338, 0.44, 23.254], [5.282, 2.251, 15.675], [7.593, 5.37, 21.438], [0.595, 8.092, 21.236], [5.84, 2.883, 23.204], [9.341, 4.254, 21.734], [4.107, 10.505, 18.286], [9.811, 6.352, 16.026], [1.981, 6.793, 15.67], [2.816, 6.848, 18.862], [2.43, 1.903, 13.423], [1.006, 10.47, 12.973], [1.38, 3.078, 16.802], [0.938, 1.272, 16.301], [-0.509, 8.941, 15.011], [4.137, 5.193, 16.834], [4.875, 6.562, 14.357], [6.482, 8.736, 16.682], [8.089, 5.954, 16.174], [7.606, 8.4, 18.045], [6.895, 10.481, 16.756], [9.982, 10.149, 13.826], [3.723, 10.008, 15.936], [10.247, 1.185, 14.882], [6.878, 1.676, 16.008], [3.569, 6.004, 15.367]]}, "run_times": ["melt and quench of 2 cells with the learned potential PET-MAD, 64 runs (162 atoms): 2,179 to 6,500 s each on 4 vCPUs (AMD EPYC, Intel Xeon).", "r²SCAN relaxation, 127 runs (162 atoms): 92 to 948 s each on 16 vCPUs (AMD EPYC, Intel Xeon).", "HSE06 single point, 4 runs (162 atoms): 328 to 1,134 s each on 16 vCPUs (AMD EPYC, Intel Xeon)."]}